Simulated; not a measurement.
{"formula": "Ti3TaC2As2", "space_group": "P3m1", "property": "orbital make-up of the electronic states", "method": {"name": "r²SCAN, with Löwdin's projections of the states", "program": "our DFT code", "known_error": "In our tests on 61 crystals, our DFT code and VASP agreed within 0.05 eV on a centre and 1 point on a share nine times in ten, but another choice of orbitals often changes a share by 10 to 60% of itself, and typically moves a centre by 0.1 eV, or by 0.3 for an early metal's d and 0.7 for a metal's p."}, "notes": ["Our DFT code projects the states on free atoms' orbitals, made orthogonal by Löwdin's method, and our own script averages over energy, so counts and shares are approximate.", "A shell's centre is the mean energy of the middle 80% of its filled states, over all its element's atoms, and its marks are the means around their 10% and 90% points. Its count includes its share of the bonds, so a formally empty shell has one too.", "Energies are from the Fermi level, and states are counted down to −17 eV. A shell may have gaps between its marks, so its centre is a mean and needn't be a level. Weight in a distant band can pull a mark far out, and the centre too.", "Densities of states are of both spins, and are converged to about 5%, except beside narrow peaks and in dips. Those at the Fermi level are averaged over about 0.1 eV, so beside a steep edge they take in its tail.", "The rest of the states lies in shells that aren't named, such as most elements' outer s, or in no orbital, as between the atoms. Most metals' empty p shells aren't projected on, so their neighbours' counts and shares take in part of that weight.", "These states are calculated without spin–orbit coupling, which would split Ta 5d."], "structure": {"cell": {"a": 3.245, "c": 11.832}, "sites": [["Ti", "1a", 0, 0, 0], ["Ti", "1a", 0, 0, 0.306], ["Ti", "1b", "1/3", "2/3", 0.4966], ["Ta", "1b", "1/3", "2/3", 0.8068], ["C", "1c", "2/3", "1/3", 0.4013], ["C", "1c", "2/3", "1/3", 0.9059], ["As", "1a", 0, 0, 0.6498], ["As", "1b", "1/3", "2/3", 0.1532]], "relaxed_in": "r²SCAN", "starting_structure": "a calculated one from the Open Quantum Materials Database"}, "values": {"filled_shells": {"Ti 3d": {"electrons_per_atom": 2.8, "centre_eV": -2.57, "lower_mark_eV": null, "upper_mark_eV": -0.3}, "Ta 5d": {"electrons_per_atom": 3.9, "centre_eV": null, "lower_mark_eV": null, "upper_mark_eV": -0.6}, "C 2p": {"electrons_per_atom": 3.4, "centre_eV": -3.65, "lower_mark_eV": -5.5, "upper_mark_eV": -2.3}, "As 4s": {"electrons_per_atom": 1.6, "centre_eV": -11.34, "lower_mark_eV": -12.8, "upper_mark_eV": -8.1}, "As 4p": {"electrons_per_atom": 3.7, "centre_eV": -3.44, "lower_mark_eV": -5.9, "upper_mark_eV": -0.9}}, "states_at_the_fermi_level_per_eV_per_atom": 0.48, "mean_states_per_eV_per_atom_in_ranges_from_the_fermi_level": {"−1.5 to 0 eV": 0.43, "−0.3 to 0 eV": 0.59, "0 to 0.3 eV": 0.33, "0 to 1.5 eV": 0.35}, "shares_at_the_fermi_level_percent": {"Ti 3d": 60, "Ta 5d": 17, "As 4p": 15, "C 2p": 5, "As 4s": 1, "the rest": 3}, "states_at_the_fermi_level_per_eV_per_atom_of_its_element": {"Ti 3d": 0.77, "Ta 5d": 0.65, "C 2p": 0.092, "As 4s": 0.016, "As 4p": 0.3}}, "ground_state": {"method": "r²SCAN", "program": "our DFT code", "energy_above_hull_meV_per_atom": 31, "magnetic_order": "none"}, "notes_on_the_results": {"notes": ["Part of Ta 5d lies far down, among the s bands, which pull its lower mark down to −9.4 eV, and can pull its centre too, which comes out at −3.68 eV, so neither is given as a value.", "Part of Ti 3d lies far down, among the s bands, which pull its lower mark down to −7.2 eV, so that isn't given as a value.", "Within 1.5 eV of the Fermi level the density of states, per eV and atom and averaged over about 0.1 eV, is highest (0.61) at −0.20 eV. It stays above half of that from −1.08 to +0.18 eV. Within 1.5 eV of the Fermi level it is lowest (0.16) at +0.40 eV."]}, "run_times": {"this_property": ["Our DFT code, r²SCAN single point with density of states (8 atoms, 507 k-points, 3,174-point k-mesh for the density of states): 24 s on 16 vCPUs (AMD EPYC)."]}}